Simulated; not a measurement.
{"film": "amorphous In–Zn oxide (In:Zn = 1:1)", "defect": "an oxygen vacancy", "method": "Plane-wave PAW DFT in VASP 6.6.1, with the potentials In_d, Ga_d_GW, Zn, O and H, at 450 eV, in a periodic amorphous cell of about 72 metal atoms, made self-consistent at the one k-point (¼, ¼, ¼). Each run begins with a rough one in PBEsol, which in a charged cell gives a BRMIX warning, as it starts from neutral atoms. Every run is a single point at a structure that r²SCAN relaxed in our DFT code, in a cell that a learned potential had quenched. A defect's structure is a minimum from a search about one site. It needn't be the lowest there, nor its charge the stable one. The cell has one defect for about 100 O, and a uniform background cancels any charge. Its O are matched to the perfect film's by the least movement, which also names any vacant site, and a distance from the defect is from the nearest of that site and its H. r²SCAN and LAK are meta-GGAs, and HSE06 is a screened hybrid. A shift is a core electron's binding energy, as XPS sees it, less its element's mean in the perfect cell. An initial-state shift has no hole, and is that of the depth of r²SCAN's 1s level, for the metals too. A shift with the hole comes from the cost in total energy of taking an electron from one atom's O 1s, In 3d, Ga 2p or Zn 2p shell and out of the cell, while the valence electrons relax, without spin, and the atoms and the other core electrons are held. That cost less the 1s level's depth is set against its mean over eight O, or two atoms of that metal, drawn at random from the perfect cell, and the difference is added to the initial-state shift. A defect's cell is aligned with the perfect one on the levels of the half of the atoms that lie furthest from the defect. The atoms described are any hydroxyl's O, the nearest metal to any H on metal and, where electrons are trapped, the nearby metal or pair of metals whose spheres gain most s electrons in r²SCAN. Beside an H, those must also match the metals that hold the electrons in our DFT code. If that leaves no O or no metal, the most changed one is added, which is that within 4 Å whose 1s level the defect moves most, up or down. In, Ga and Zn count as bonded to O within 2.65, 2.35 and 2.5 Å, and to H within 2.45, 2.2 and 2.25, and H to O within 1.3.", "film's_making": "The film is modelled by 7 cubic, periodic and stoichiometric cells of 162 atoms, with no surface and no hydrogen of their own. A learned potential cooled each from a melt, at 10 K/ps from 1,900 to 700 K, at no pressure. 5 more of this film's cells were dropped for beginning to crystallise. r²SCAN relaxed the cells to zero pressure, though a cube keeps a shear stress of about 1 GPa, and aged them: it put a vacancy (neutral, and +2) or a proton at each O, or a hydride beside each metal atom, relaxed, undid that and relaxed again, and kept any form that was over 0.04 eV lower with no O–O or metal–metal bond. A wider search can still find lower ones. A sputtered or ALD film isn't made so, and its structure may differ.", "known_errors": "An initial-state shift can have the wrong sign beside a defect: in our first 450 or so defects, r²SCAN's hole added 0.4 to 1.0 eV at a hydroxyl, and took 0.3 to 1.0 eV from a metal with trapped electrons, 0.2 ± 0.1 from a hydride's metal and 0.1 ± 0.2 from an O beside a vacancy. Beside a charged defect that was alone, with no free carriers, the shifts would be roughly 0.2 eV higher for each positive charge and lower for each negative one, which can be 100% of them, and that isn't added. The few drawn atoms leave the zero of the shifts with a hole unsure by about 0.04 eV, or 8% of a shift of 0.5 eV. In five defects' cells, a cutoff of 600 eV or four k-points moved r²SCAN's shifts by at most 0.01 eV, or 2% of their mean size. Between gases, such shifts were within about 5% of those of PySCF with all electrons, though each metal had only two or three gases. No larger cell was tried, and no second code has repeated a film.", "lab_check": "Against hydroxyls' measured O 1s shifts in eight crystalline hydroxides and oxyhydroxides, r²SCAN's were 14% (0.16 eV) off on average, mostly too small, which passes our bar of 25%. LAK's and HSE06's were 12% off. In amorphous InGaZnO₄, ZnGa₂O₄ and ZnAl₂O₄, seven separations of O 1s from a metal's line, less the same in that metal's own oxide, were 92% (0.23 eV) off in r²SCAN, which misses that bar, though the sources themselves scatter by 0.1 to 0.3 eV. The shifts of metal–metal bonds in GaSe and InSe had the right sign and were 33% too small, but are too few for a test. No shift at a vacancy or a hydride was checked.", "series": "XPS shifts: oxygen vacancies in amorphous In–Zn oxide (In:Zn = 1:1)", "cell": {"name": "cell 1, site 74", "atoms_with_no_defect": "In36 Zn36 O90", "side_Å": 12.82, "film's_density_g/cm³": 6.32}, "charge": "+2", "metals_about_the_vacant_site_in_the_perfect_film": "In2Zn", "atoms_within_4_Å_of_the_defect_or_described_below,_by_their_numbers_in_this_cell,_xyz_in_Å": "the vacant site: 0.00 0.00 0.00; O 141: 0.20 -1.42 -0.83; In 22: -1.04 0.33 -1.78; Zn 55: 0.98 -1.71 0.97; In 8: 1.34 1.65 0.96; O 127: 1.16 -0.22 2.23; O 79: 2.25 0.99 -0.77; O 101: -1.87 2.03 -0.56; O 116: -2.68 -0.62 -0.80; Zn 41: -0.70 0.36 2.76; In 2: -1.92 -2.16 0.38; O 113: -2.20 -0.53 1.93; In 32: 2.15 -0.72 -1.98; O 104: -0.44 2.25 1.97; Zn 70: -2.96 0.79 0.63; O 121: 0.61 0.31 -3.09; O 88: -0.41 -2.90 1.69", "atoms": [{"line": "O 1s of atom 127", "is": "the most changed O within 4 Å", "neighbours_(and_how_many_O_each_metal_has)": "Zn at 1.96 Å (4 O), Zn at 2.02 Å (4 O), In at 2.26 Å (5 O), In at 2.27 Å (6 O)", "from_the_defect_Å": 2.52, "in_the_perfect_film": "Zn at 2.00 Å (4 O), Zn at 2.06 Å (5 O), In at 2.12 Å (6 O), In at 2.36 Å (6 O)", "moved_from_there_Å": 0.22, "initial-state_shift_in_r²SCAN_eV": 0.46, "of_which_the_change_from_the_perfect_film_eV": 0.69, "shift_with_the_hole_eV": {"r²SCAN": 0.34, "LAK": 0.36, "HSE06": 0.35}}, {"line": "Zn 2p of atom 55", "is": "the most changed metal within 4 Å", "neighbours": "O at 1.96, 1.97, 1.97 and 1.98 Å; nearest metal In at 2.94 Å", "from_the_defect_Å": 2.2, "in_the_perfect_film": "O at 2.02, 2.05, 2.05, 2.06 and 2.10 Å; nearest metal In at 3.00 Å", "moved_from_there_Å": 0.17, "initial-state_shift_in_r²SCAN_eV": 0.33, "of_which_the_change_from_the_perfect_film_eV": 0.58, "shift_with_the_hole_eV": {"r²SCAN": 0.21, "LAK": 0.22, "HSE06": 0.22}}], "other_atoms_within_4_Å": {"columns": "the atom (and its neighbours), its distance from the defect in Å, its initial-state shift in r²SCAN, and the change in that from the perfect film, in eV", "rows": ["O 141 (In4Zn, was In3Zn) 1.66 0.72 0.62", "In 22 (5 O) 2.09 0.86 0.56", "In 8 (5 O, was 6 O) 2.33 0.29 0.48", "O 79 (In2Zn) 2.57 0.10 0.49", "O 101 (In3Zn) 2.82 0.68 0.21", "O 116 (In3Zn) 2.86 0.27 0.20", "Zn 41 (4 O) 2.87 -0.05 0.27", "In 2 (6 O, was 5 O) 2.91 0.07 -0.06", "O 113 (InZn3) 2.98 0.00 0.21", "In 32 (6 O, was 5 O) 3.01 0.71 0.51", "O 104 (In2Zn2) 3.03 0.53 0.46", "Zn 70 (4 O) 3.13 0.32 0.14", "O 121 (In2Zn2) 3.16 0.56 0.25", "O 88 (In2Zn2) 3.38 -0.03 -0.03"]}, "initial-state_shifts_in_r²SCAN_of_the_cell's_89_O": {"mean_change_from_the_perfect_film_of_the_9_within_4_Å_eV": 0.34, "greatest_eV": {"here": 0.75, "at_the_same_sites_in_the_perfect_film": 0.59}, "number_over_+0.8_eV": {"here": 0, "at_the_same_sites_in_the_perfect_film": 0}}, "rough_addition_to_the_shifts_beside_the_defect_if_it_were_alone,_with_no_background_or_free_carriers,_as_a_point_charge_in_the_film's_calculated_static_permittivity_eV": 0.36, "mean_seconds_for_one_hole_on_16_vCPUs,_with_the_last_two_starting_from_r²SCAN's_orbitals": {"the start in PBEsol": 173, "r²SCAN": 458, "LAK": 576, "HSE06": 1931}, "run_times": ["r²SCAN ground state, with core levels and field gradients, in VASP, 2 runs (161 to 162 atoms): 546 to 593 s each on 16 vCPUs (AMD EPYC, Intel Xeon).", "single points with a core hole in r²SCAN, then LAK, then HSE06, in VASP, 2 runs (161 atoms): 2,908 to 3,369 s each on 16 vCPUs (AMD EPYC, Intel Xeon).", "LAK ground state, with core levels and field gradients, in VASP (161 atoms): 669 s on 16 vCPUs (Intel Xeon).", "HSE06 ground state, with core levels and field gradients, in VASP (161 atoms): 2,263 s on 16 vCPUs (Intel Xeon)."]}